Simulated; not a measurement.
{"formula": "Rb2Sc2USe6", "space_group": "C2/m", "property": "refractive index and optical absorption", "method": {"name": "r²SCAN+rVV10 by independent particles, moved to HSE06's gap, without excitons, local fields, phonons or spin–orbit coupling", "program": "dft", "known_error": "We have no test on magnets, and in our tests on 54 other crystals with direct gaps over 1.2 eV, it missed the refractive index measured below the gap by 3% on average."}, "notes": ["Spin–orbit coupling, which is left out, splits a partly filled f shell, and may change the gap and this spectrum markedly.", "The onsets share the error of HSE06's gap. We have no test on such magnets, and in our tests on four magnetic dioxides of actinides HSE06 missed the measured gap by 0.3 eV on average.", "The remaining notes are on the crystal's structure and ground state.", "A partly filled 5f shell has several states in r²SCAN, and a calculation can end in one that is up to 0.1 eV per atom above the lowest, with another gap and another ranking of the magnetic orders.", "The ground state's moments on uranium are the spins alone, without the orbital moments that spin–orbit coupling brings. The real moments on uranium, and their order, may be quite different, or they may vanish.", "r²SCAN puts the filled 5f levels of uranium too high and the empty ones too low, so the real gap may be much wider than r²SCAN's.", "r²SCAN+rVV10 can choose the wrong magnetic order, or give one to a crystal that really has none."], "caution": "Some of these results are doubtful; see the notes after them.", "values": {"refractive_index_at_long_wavelengths": 2.25, "electronic_permittivity": 5.08, "refractive_index_at_589_nm": 2.39, "refractive_index_at_589_nm_by_polarisation": {"perpendicular to the ab plane": 2.2, "at 17° from b": 2.48, "at 17° from a": 2.49}, "birefringence_at_long_wavelengths": 0.209, "birefringence_at_589_nm": 0.298, "abbe_number": null, "onset_of_direct_absorption_at_1_per_μm_eV": 2.44, "onset_above_band_gap_eV": 0.08, "onset_of_direct_absorption_at_10_per_μm_eV": 3.52, "direct_absorption_at_589_nm_per_μm": 0, "efficiency_of_an_ideal_solar_cell_0.5_μm_thick_by_direct_absorption_percent": 9.1}, "structure": {"cell": {"a": 6.948, "b": 12.003, "c": 8.346, "beta": 105.7}, "sites": [["Rb", "4g", 0, 0.1652, 0], ["Sc", "4h", 0, 0.3342, 0.5], ["U", "2c", 0, 0, 0.5], ["Se", "4i", 0.2851, 0, 0.3105], ["Se", "8j", 0.2344, 0.1713, 0.6883]], "relaxed_in": "r²SCAN+rVV10", "starting_structure": "a calculated one from the Alexandria database"}, "ground_state": {"method": "r²SCAN+rVV10", "program": "dft", "energy_above_hull_meV_per_atom": 0, "magnetic_order": "antiferromagnetic", "kind_of_order_is_decided_in_this_method": false}, "notes_on_the_results": {"notes": ["Every transition is moved up by 1.50 eV, which makes the least direct gap 2.42 eV, as in HSE06. The band gap in HSE06 is 2.36 eV, and without phonons nothing is absorbed between the two.", "The transition across r²SCAN+rVV10's least direct gap is forbidden or nearly so: its Kane energy 2|p|²/m is under 0.01 eV. The first transition at that point whose mean Kane energy is 1 eV or more lies 1.89 eV higher.", "Some polarisation reaches 1 per μm at 2.42 eV, and at 2.97 eV all of them do, a spread of 0.55 eV. The first polarisation lies at 34° from a and the last nearly perpendicular to the ab plane, 89° apart. In between, the strongest absorption falls back to 0.23 per μm, at 2.76 eV.", "Up to 9 eV, the mean ε₂, smoothed by 0.1 eV, has peaks of 1.1 at 3.1 eV, 8.5 at 4.6 eV and 6.4 at 6.7 eV.", "The mean index rises by 0.0836 from 656 to 486 nm, for an Abbe number of 16.7, which doesn't count, since the crystal absorbs at or near those wavelengths.", "Sunlight (AM1.5G) offers 8.1 mA/cm² above the band gap of 2.36 eV, of which a film 500 nm thick on a mirror, with no reflection at its front, absorbs 4.8 by direct transitions. With only the radiative loss of a perfect absorber with that gap, a film's efficiency would be 9.1%. That is as uncertain as the absorption near the edge.", "The shift exceeds the gap that it corrects, so the strength of the absorption near the edge is uncertain. Where that absorption is strong, the index is uncertain too, even at long wavelengths. In a magnet one shift for all transitions is crude, and those within an ion's own shell, which colour many such crystals, are missing. With uranium, spin–orbit coupling could lower the edge by anything from almost nothing to about 1.2 eV, and no value from this spectrum is corrected for that. If p, d or f levels of uranium form a band edge, spin–orbit coupling mixes them, which can brighten a weak or forbidden transition, though not one that parity forbids, and can shrink the spread between polarisations. r²SCAN+rVV10 misplaces the f levels of uranium, so the transitions from or to them are unreliable.", "The remaining notes are on the crystal's structure and ground state.", "The magnetic order is undecided, since the orders that were compared may have ended in different structures or states."]}, "run_times": {"this_property": ["HSE06 single point with band energies, 2 runs (22 atoms, 12 k-points, bands at 8 k-points, spin-polarised): 16 to 68 min each on 32 vCPUs.", "PBEsol+U single point, 2 runs (22 atoms, 6 k-points, spin-polarised): 19 s to 2.4 min each on 4 vCPUs.", "PBEsol+U search for the lowest filling of the orbitals (22 atoms, 6 k-points, spin-polarised, light settings): 10 min on 4 vCPUs (Intel Xeon).", "r²SCAN+rVV10 single point with independent-particle optics (22 atoms, 64 k-points, 161 empty bands, k·p interpolation between the k-points, spin-polarised): 72 min on 32 vCPUs (Intel Xeon).", "r²SCAN+rVV10 single point with independent-particle optics (22 atoms, 64 k-points, 1 k-point for the optics, 79 empty bands, spin-polarised): 15 min on 16 vCPUs (AMD EPYC).", "Together these used 88 vCPU-hours."]}}